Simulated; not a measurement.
{"material": "amorphous Hf₆₂La₃₈ oxide", "nominal_atomic_percent": {"Hf": 22.06, "La": 13.52, "O": 64.41}, "how_its_cells_were_made": "The learned potential PET-MAD-S 1.6 cooled 6 melts of about 103 atoms (starting temperature 4300 to 4500 K) at 96 to 99 K/ps, with its pressure corrected to DFT's, to 45% of their starting temperature, and then to 300 K in a few ps. VASP, in r²SCAN+rVV10 without spin, then relaxed each glass's atoms and volume at 0 K. Springs kept the hot anions from pairing. So fast a quench leaves more disorder than a real glass has, and the composition may really crystallise or unmix.", "cells": 6, "density": {"method": "The volume that VASP's r²SCAN+rVV10 gave after the learned potential's quench.", "known_error": "It was 4% from the measured density (root mean square) in 45 oxide glasses and dense films.", "g_per_cm3": 8.08}, "thermal_conductivity": {"method": "Calculated by the harmonic theory of Allen and Feldman, in r²SCAN+rVV10 without spin, by our plane-wave PAW DFT code. That relaxed each cell's atoms again at its volume, to 0.003 eV/Å, and found its force constants by perturbation theory, at 500 eV and Γ. They were interpolated to 4×4×4 wavevectors, with the long-ranged forces of the Born charges. A mode's diffusivity sums its couplings to the others by the heat flux, and we gave that sum's delta function a Gaussian's standard deviation of 0.94 to 0.96 meV, which is four spacings of the lower half of the modes. The modes have Bose–Einstein statistics, and the structure is frozen at every temperature. Anharmonicity, the long free paths of sound waves, any electrons' heat and a film's interfaces are left out.", "known_error": "It usually reads low, and it failed its check on films. For about 55 bulk oxide glasses at room temperature, it gave a median 0.8 of the measured value, and 0.65 to 1.1 for eight in ten. About a quarter of those were measured as diffusivities, which we multiplied by our own heat capacities. For 19 oxide and nitride films the median was 0.8 too, but that range was 0.5 to 1.6, and it predicted the changes between one laboratory's films no better than assuming none. In–Zn and In–Ga–Zn oxides read 0.45 to 0.75, and no oxide of Hf or Zr could be checked. Other temperatures are nearly unchecked, and the cold values can be much lower still, as Si₃N₄'s was at 100 K.", "numerical_tests": "In tests on three to fourteen oxide cells each, other k-points, a higher cutoff or HSE06 moved the value at 300 K by under 2%. Twice the atoms moved Al₂O₃'s by 2%, and SiO₂'s by −1 ± 8%. VASP's force constants, with our own sum, agreed within 3% in two cells.", "cautions": ["Some of these results are doubtful; see the notes after them."], "at_300_k_w_per_m_k": 0.781, "its_standard_error_over_the_cells": 0.008, "by_cell_at_300_k_w_per_m_k": {"1": 0.801, "2": 0.767, "3": 0.751, "4": 0.799, "5": 0.785, "6": 0.786}, "thermal_diffusivity_at_300_k_mm2_per_s": 0.335, "by_temperature_w_per_m_k": {"100 K": 0.418, "150 K": 0.559, "200 K": 0.661, "250 K": 0.732, "300 K": 0.781, "400 K": 0.841, "500 K": 0.874, "600 K": 0.893}, "notes_on_the_results": {"cautions": ["In cells 1, 2, 5 and 6, some interpolated modes away from Γ are imaginary, and are left out."]}}, "minimum_thermal_conductivity": {"method": "Cahill and Pohl's formula, for comparison, with the speeds of sound from Voigt's averages of VASP's r²SCAN+rVV10 elastic constants. For those a learned potential proposed how the ions follow a strain.", "known_error": "For about 75 oxides and nitrides, the value at 300 K was a median 1.0 times the measured one, and 0.7 to 1.6 for eight in ten. Such cells' Young's moduli average about a fifth under the measured ones, so the speeds are probably a tenth low.", "longitudinal_and_transverse_speeds_km_per_s": [4.42, 2.26], "at_300_k_w_per_m_k": 0.79, "at_high_temperature_w_per_m_k": 0.85}, "thermodynamics": {"method": "Our harmonic sums over the same r²SCAN+rVV10 modes of our DFT code, at constant volume.", "known_error": "They weren't checked against measurements. They leave out anharmonicity, expansion, the glass transition and the configurational entropy.", "heat_capacity_j_per_g_k": {"100 K": 0.134, "150 K": 0.192, "200 K": 0.236, "250 K": 0.267, "300 K": 0.289, "400 K": 0.316, "500 K": 0.332, "600 K": 0.341}, "vibrational_entropy_at_300_k_j_per_k_and_mole_of_atoms": 22.8, "zero_point_energy_mev_per_atom": 60.4}, "vibrations": {"method": "Our sums over the same harmonic r²SCAN+rVV10 modes and Allen–Feldman diffusivities of our DFT code, with the cells pooled. A participation ratio is 1 where all atoms share a mode's energy equally.", "known_error": "They weren't checked against measurements. In four cells of various glasses, VASP's wavenumbers agreed within about 5 cm⁻¹ (root mean square). So small a cell describes the lowest band poorly, and overstates a localised mode's participation ratio.", "columns": ["per cent of the modes", "their mean diffusivity in mm²/s", "per cent of the conductivity at 300 K", "their mean participation ratio at Γ", "per cent of the infrared intensity at Γ, by the Born charges of every cell"], "by_wavenumber_per_cm": {"0 to 50": [2.7, 0.755, 7.5, 0.21, 0.3], "50 to 100": [10.2, 0.456, 17.4, 0.25, 1.4], "100 to 150": [11.6, 0.382, 16.2, 0.29, 2.5], "150 to 200": [10.4, 0.311, 11.4, 0.35, 5.6], "200 to 250": [8.4, 0.232, 6.7, 0.37, 8.4], "250 to 300": [7.2, 0.265, 6.2, 0.33, 14.5], "300 to 350": [7.4, 0.316, 7.2, 0.32, 17.9], "350 to 400": [6.9, 0.324, 6.5, 0.33, 13.7], "400 to 450": [6.8, 0.311, 5.7, 0.31, 10.8], "450 to 500": [6.7, 0.289, 4.8, 0.29, 7.3], "500 to 550": [5.8, 0.294, 3.9, 0.28, 5.8], "550 to 600": [5.0, 0.279, 2.9, 0.27, 5.0], "600 to 650": [3.3, 0.277, 1.7, 0.25, 3.0], "650 to 700": [2.9, 0.226, 1.1, 0.22, 1.6], "700 to 750": [2.5, 0.149, 0.6, 0.16, 1.1], "750 to 800": [1.8, 0.07, 0.2, 0.08, 0.9], "800 to 850": [0.3, 0.056, 0.0, 0.04, 0.2]}}, "dielectric_response": {"method": "Perturbation theory in r²SCAN+rVV10 by our DFT code, on a shifted 2×2×2 mesh, with the ions' part from the harmonic modes at Γ. One soft mode can dominate that part in a cell, so these are medians over every cell.", "known_error": "These weren't themselves checked against measurements. In 356 oxide cells both constants were a median 2% above those of a method in VASP, whose static constant erred by about 25% against measured oxides. That one was 1.6 to 1.8 times too high for five of nine films with much La or Zr, and only 0.4 to 0.6 of the four highest measured constants, those of Nb₂O₅, SrTa₂O₆, LaLuO₃ and a bismuth borate.", "electronic_dielectric_constant": 4.29, "static_dielectric_constant": 23.9, "mean_born_charges_e": {"Hf": 4.84, "La": 4.25, "O": -2.55}}, "run_times": ["r²SCAN+rVV10 relaxation, perturbation theory with a field and Allen–Feldman sums in our DFT code, 6 runs (101 to 104 atoms): 739 to 1,005 s each on 16 vCPUs (AMD EPYC)."]}